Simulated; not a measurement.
{"formula": "YCo2Cu", "space_group": "R3m", "property": "Bader charges", "method": {"name": "r²SCAN, with Bader's analysis of the density", "program": "our DFT code", "known_error": "In our tests on over 100 crystals, our DFT code's and VASP's mean charges of an element differed by 0.01 e in the median, and by about 0.3 e at most, in perchlorates, where our DFT code's match a calculation with all the electrons."}, "notes": ["Sites are numbered by element in the order of the structure's list, and are given only where an element's atoms differ by 0.05 e or more.", "A Bader charge is not an oxidation state: in a salt it's usually smaller, and in an alloy it also counts how the atoms share the space.", "Our own script averages the atoms' charges, and gives any maximum of the density on a bond between two like atoms of a non-metal or metalloid to those atoms.", "Electrons between the atoms, as in an electride, count as an atom's unless the density has a maximum there.", "The remaining notes are on the crystal's structure and ground state.", "r²SCAN puts the magnetic metals Cr, Fe and Co too low in energy beside many of their compounds, so one that has been made can seem unstable, most of all where that element is among its competing phases.", "r²SCAN can give a metal moments that are too large, or that the real one lacks, and can choose the wrong order."], "values": {"mean_charges_e": {"Y": 1.71, "Co": -0.53, "Cu": -0.65}, "charges_of_unlike_sites_e": {"Co1": -0.64, "Co2": -0.42}, "mean_basin_volumes_Å3": {"Y": 16.1, "Co": 16.4, "Cu": 16.9}}, "structure": {"cell": {"a": 3.98, "c": 14.388}, "sites": [["Y", "3a", 0, 0, 0], ["Co", "3a", 0, 0, 0.1969], ["Co", "3a", 0, 0, 0.5192], ["Cu", "3a", 0, 0, 0.7988]], "relaxed_in": "r²SCAN", "starting_structure": "a calculated one from the Alexandria database"}, "ground_state": {"method": "r²SCAN", "program": "our DFT code", "energy_above_hull_meV_per_atom": 82, "magnetic_order": "ferromagnetic"}, "run_times": {"this_property": ["Our DFT code, r²SCAN single point with Bader charges (4 atoms, 4,000 k-points, spin-polarised): 56 s on 16 vCPUs (AMD EPYC)."]}}